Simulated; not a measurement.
{"formula": "Sr6YSc(BO3)6", "space_group": "R-3", "property": "Seebeck coefficient against doping and temperature", "of": {"carriers": "holes"}, "method": {"name": "Boltzmann equation at a constant relaxation time, on r²SCAN's bands with spin–orbit coupling", "program": "The DFT code and BoltzTraP2 26.3.1", "known_error": "In our only tests with gaps over 1 eV in r²SCAN, on three oxides and TiCoSb, whose gaps reach 2.2 eV, it fell short of all 14 measured coefficients, typically by a third."}, "notes": ["BoltzTraP2 interpolated the bands from 39 k-points that symmetry leaves distinct, and misses further points near the edges by about 3 meV.", "Each mass is that of one parabolic band with as many holes and the same conductivity or Seebeck coefficient.", "The values without an axis are for grains of all orientations side by side.", "While one sign of carrier conducts, the coefficient depends on how the relaxation time changes with energy, and not on its length. The second set of values has scattering in proportion to the density of states, which in doped crystals missed measurements by more, nearly always falling short, and sometimes had the wrong sign.", "Doping only moves the Fermi level in the static crystal's bands, which is crude at 10²¹ per cm³. Phonon drag and polarons are left out, and whether the crystal can be so doped or so heated isn't calculated.", "The remaining notes are on the crystal's structure and ground state.", "The gap in r²SCAN is typically 20 to 30% too narrow, by our tests."], "caution": "Some of these results are doubtful; see the notes after them.", "structure": {"cell": {"a": 12.253, "c": 9.268}, "sites": [["Sr", "18f", 0.0428, 0.4697, 0.3093], ["Y", "3a", 0, 0, 0], ["Sc", "3b", 0, 0, 0.5], ["B", "18f", 0.0574, 0.1968, 0.2385], ["O", "18f", 0.0022, 0.2626, 0.1901], ["O", "18f", 0.0381, 0.8739, 0.147], ["O", "18f", 0.0499, 0.1641, 0.3829]], "relaxed_in": "r²SCAN", "starting_structure": "a measured one from the Crystallography Open Database"}, "values": {"net_doping_per_cm3": [1e+18, 1e+19, 1e+20, 1e+21], "seebeck_coefficient_microvolt_per_K": {"300 K": [775, 577, 378, 176], "600 K": [814, 616, 417, 216], "900 K": [841, 643, 444, 245]}, "seebeck_coefficient_with_scattering_by_density_of_states_microvolt_per_K": {"300 K": [776, 578, 379, 178], "600 K": [811, 612, 414, 212], "900 K": [841, 643, 444, 245]}, "seebeck_coefficient_by_axis_microvolt_per_K": {"a": {"300 K": [786, 587, 389, 188], "600 K": [823, 625, 426, 225], "900 K": [847, 648, 450, 250]}, "c": {"300 K": [765, 566, 367, 163], "600 K": [803, 604, 406, 205], "900 K": [835, 636, 438, 239]}}, "conductivity_over_relaxation_time_1e18_per_ohm_m_s": {"300 K": [0.0028, 0.028, 0.28, 2.6], "600 K": [0.0019, 0.018, 0.18, 1.7], "900 K": [0.0013, 0.013, 0.13, 1.2]}, "conductivity_over_relaxation_time_by_axis_1e18_per_ohm_m_s": {"a": {"300 K": [0.0022, 0.022, 0.21, 2.0], "600 K": [0.0015, 0.015, 0.15, 1.4], "900 K": [0.0011, 0.011, 0.11, 1.1]}, "c": {"300 K": [0.0042, 0.042, 0.42, 3.8], "600 K": [0.0025, 0.025, 0.25, 2.3], "900 K": [0.0017, 0.017, 0.17, 1.6]}}, "fermi_level_below_the_valence_band_top_eV": {"300 K": [-0.19, -0.13, -0.07, 0.0], "600 K": [-0.42, -0.3, -0.18, -0.06], "900 K": [-0.66, -0.49, -0.31, -0.12]}, "conductivity_mass_in_electron_masses": {"300 K": [9.9, 9.9, 10, 11], "600 K": [15, 15, 15, 16], "900 K": [21, 21, 22, 23]}, "seebeck_mass_in_electron_masses": {"300 K": [8.9, 8.9, 8.8, 7.8], "600 K": [6.0, 6.0, 5.9, 5.5], "900 K": [4.9, 4.9, 4.9, 4.7]}, "highest_power_factor_over_relaxation_time_1e10_W_per_m_K2_s": {"300 K": 8.2, "600 K": 8.0, "900 K": 7.4}, "doping_at_that_power_factor_per_cm3": {"300 K": 8e+20, "600 K": 1e+21, "900 K": 1e+21}, "seebeck_coefficient_at_that_power_factor_microvolt_per_K": {"300 K": 193, "600 K": 216, "900 K": 245}, "gap_of_these_bands_eV": 5.25}, "ground_state": {"method": "r²SCAN", "program": "dft", "energy_above_hull_meV_per_atom": 0, "magnetic_order": "none"}, "notes_on_the_results": {"notes": ["The holes are so heavy that they may hop rather than move in bands, which the calculation assumes.", "The bands have a gap of 5.25 eV, against a gap of 5.25 eV without spin–orbit coupling.", "Within 0.3 eV of their top, the valence bands have maxima at the zone-boundary point k = (0, 1, 0.5) (one valley), at the zone-boundary point k = (0, 1, 0.5) (one valley, 0.03 eV lower), at Γ (one valley, shared by 2 bands, 0.06 eV lower), at a point near k = (0, 0, 0.5) (2 valleys, 0.17 eV lower) and further off at other points. Here k is in the reciprocal axes of the conventional cell. Valleys with a barrier of under 15 meV between them count as one.", "The highest power factor is sought among the dopings of 10¹⁷ to 10²¹ per cm³ that give the coefficient the carriers' own sign, and leave the Fermi level within 0.5 eV of the gap. At 600 and 900 K it is still rising at one of those limits."]}, "run_times": {"this_property": ["r²SCAN+SOC single point with band energies, 2 runs (32 atoms, 3×3×3 k-mesh): 25 s (bands at 19 k-points) and 59 s (bands at 60 k-points) on 16 vCPUs (AMD EPYC).", "BoltzTraP2, band interpolation and Boltzmann transport (32 atoms, 22 bands, 39 irreducible k-points): 6 s on 4 vCPUs (AMD EPYC).", "BoltzTraP2, band interpolation and search for valleys (32 atoms, 22 bands, 39 irreducible k-points): 3 s on 4 vCPUs (AMD EPYC).", "Together these used 23 vCPU-minutes."]}}